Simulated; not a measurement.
{"formula": "CsLiThBr6", "space_group": "P-31c", "property": "refractive index and optical absorption", "method": {"name": "r²SCAN+rVV10 by independent particles, moved to HSE06's gap, without excitons, local fields, phonons or spin–orbit coupling", "program": "dft", "known_error": "In our tests on 54 crystals with direct gaps over 1.2 eV, it missed the refractive index measured below the gap by 3% on average, while Abbe numbers were about a quarter too high, and absorption near the edge was often only half the measured."}, "notes": ["The onsets rest on HSE06's gap, which is too narrow in such halides, and leave out excitons, which lower a real edge and so take back part of that error. In our tests on five, that gap lay from 1.5 eV under the measured edge of absorption to 0.3 above it.", "The remaining notes are on the crystal's structure and ground state.", "The gap of a halide in r²SCAN+rVV10 is typically 25 to 35% too narrow, by our tests.", "With spin–orbit coupling a gap in r²SCAN+rVV10 is usually too narrow, so it needn't be nearer the real one than the gap without."], "caution": "Some of these results are doubtful; see the notes after them.", "structure": {"cell": {"a": 7.158, "c": 16.175}, "sites": [["Cs", "2b", 0, 0, 0], ["Li", "2c", "1/3", "2/3", 0.25], ["Th", "2d", "2/3", "1/3", 0.25], ["Br", "12i", 0.0098, 0.3706, 0.1497]], "relaxed_in": "r²SCAN+rVV10", "starting_structure": "a calculated one from the Alexandria database"}, "values": {"refractive_index_at_long_wavelengths": 1.7, "electronic_permittivity": 2.91, "refractive_index_at_589_nm": 1.74, "refractive_index_at_589_nm_by_polarisation": {"across c": 1.74, "along c": 1.73}, "birefringence_at_long_wavelengths": 0.007, "birefringence_at_589_nm": 0.008, "abbe_number": 33, "onset_of_direct_absorption_at_1_per_μm_eV": 5.69, "onset_above_band_gap_eV": 0.07, "onset_of_direct_absorption_at_10_per_μm_eV": 5.8, "direct_absorption_at_589_nm_per_μm": 0, "efficiency_of_an_ideal_solar_cell_0.5_μm_thick_by_direct_absorption_percent": 0.0}, "ground_state": {"method": "r²SCAN+rVV10", "program": "dft", "energy_above_hull_meV_per_atom": 54, "magnetic_order": "none"}, "notes_on_the_results": {"notes": ["Every transition is moved up by 1.10 eV, which makes the least direct gap 5.65 eV, as in HSE06. The band gap in HSE06 is 5.62 eV, and without phonons nothing is absorbed between the two.", "The transition across r²SCAN+rVV10's least direct gap, at M, is forbidden or nearly so: its Kane energy 2|p|²/m is under 0.01 eV. The first transition at that point whose mean Kane energy is 1 eV or more lies 0.77 eV higher.", "The polarisations' onsets lie close together: their spread, from where one reaches 1 per μm to where all do, is 0.08 eV.", "Up to 13 eV, the mean ε₂, smoothed by 0.1 eV, has peaks of 2.4 at 6.0 eV, 4.2 at 6.9 eV, 4.1 at 9.5 eV and 2.9 at 11.4 eV.", "Spin–orbit coupling, which is left out, narrows the least direct gap by 0.16 eV, and may move the onsets by as much."]}, "run_times": {"this_property": ["HSE06 single point with band energies (18 atoms, 12 k-points, bands at 3 k-points): 28 s on 16 vCPUs (AMD EPYC).", "r²SCAN+rVV10 single point with independent-particle optics (18 atoms, 32 k-points, 210 bands, k·p interpolation between the k-points): 2.0 min on 4 vCPUs (Intel Xeon).", "r²SCAN+rVV10 single point with independent-particle optics (18 atoms, 32 k-points, 1 k-point for the optics, 87 empty bands): 61 s on 4 vCPUs (Intel Xeon).", "Together these used 20 vCPU-minutes."]}}